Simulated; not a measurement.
{"formula": "Pr3Ga3Ge2O10S3", "space_group": "P-62c", "property": "the gap and the moments in a hybrid functional", "method": {"name": "a hybrid functional, starting from the crystal as relaxed in r²SCAN", "program": "dft", "settings": {"hybrid": "PBE0"}, "run_in": "PBE0", "as_run": ["The DFT code calculated the crystal as relaxed in r²SCAN, with no atom moved, in PBE0, which has 25% exact exchange at every range, with the rest of exchange and correlation from PBE."], "in_general": "Bands and any moments are made self-consistent in the hybrid from the ground state's magnetic order, with atoms held and without spin–orbit coupling. The less a crystal screens, the more exact exchange it needs. In our tests against 125 nonmagnetic solids' measured gaps, HSE06 was mostly nearer where PBE0 gave under 5 eV, which averaged 0.5 too wide. PBE0 was nearer above. Beyond 6.5 eV both fell short. The DFT code gives the levels and the moments, and our own scripts find the band edges among them.", "caveats": ["The 4f electrons of Pr are held in the core, so these bands lack their levels, some of which may really lie inside a gap.", "The starting structure is from Yan et al., Dalton Transactions, 2025, doi:10.1039/d5dt01100k, with one misprinted coordinate corrected.", "Our PAW files hold the 4f electrons of Pr in the core, as those of a trivalent ion, so its 4f moments and levels are left out unless a method treats that shell by name."]}, "notes": ["The DFT code calculated the crystal as relaxed in r²SCAN, with no atom moved, in PBE0, which has 25% exact exchange at every range, with the rest of exchange and correlation from PBE.", "The 4f electrons of Pr are held in the core, so these bands lack their levels, some of which may really lie inside a gap."], "structure": {"cell": {"a": 10.102, "c": 7.416}, "sites": [["Pr", "6h", 0.0299, 0.3851, 0.25], ["Ga", "6g", 0.8103, 0, 0], ["Ge", "4f", "1/3", "2/3", 0.008], ["O", "2c", "1/3", "2/3", 0.25], ["O", "6g", 0.177, 0, 0], ["O", "12i", 0.1599, 0.5043, 0.536], ["S", "6h", 0.0183, 0.6925, 0.25]], "relaxed_in": "r²SCAN", "starting_structure": "a measured one, from a paper's table"}, "values": {"band_gap_by_PBE0_in_eV": 5.27}, "notes_on_the_results": {"notes": ["Band gap (PBE0): 5.27 eV. Whether it is direct is left open, since the calculated cell is nearly 2 copies of a smaller one, whose bands it folds together. r²SCAN's own gap is 3.73 eV."]}, "run_times": {"this_calculation": ["PBE0 single point with band energies (42 atoms, 12 k-points, bands at 4 k-points): 6.4 min on 16 vCPUs (Intel Xeon)."]}}